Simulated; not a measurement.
{"formula": "LaNiO3", "space_group": "R-3c", "property": "pair of antisites", "of": {"defect": "La and Ni on each other's sites", "charge": 0}, "method": {"name": "r²SCAN+U (U = 2.4 eV on Ni) supercell, relaxed in a fixed cell", "program": "dft", "known_error": "It wasn't checked against measurement; in seven tests a larger cell changed it by up to 0.34 eV, and may change it by more where the two atoms aren't neighbours or leave their sites."}, "notes": ["Two nearby atoms of unlike elements, from among La and Ni, were exchanged in a ferromagnetic supercell of 60 atoms that repeats every 9.3 Å, and all atoms were relaxed in the fixed cell.", "The remaining notes are on the crystal's structure and ground state.", "r²SCAN+U can choose the wrong magnetic order, or give one to a crystal that really has none."], "caution": "Some of these results are doubtful; see the notes after them.", "values": {"energy_to_exchange_two_nearby_atoms_eV": 4.97}, "structure": {"cell": {"a": 5.484, "c": 13.116}, "sites": [["La", "6a", 0, 0, 0.25], ["Ni", "6b", 0, 0, 0], ["O", "18e", 0.446, 0, 0.25]], "relaxed_in": "r²SCAN+U (U = 2.4 eV on Ni)", "starting_structure": "a measured one from the Crystallography Open Database"}, "ground_state": {"method": "r²SCAN+U", "program": "dft", "energy_above_hull_meV_per_atom": 0, "magnetic_order": "ferromagnetic"}, "notes_on_the_results": {"notes": ["The cheapest pair is La–Ni (3.28 Å), whose exchange takes 4.97 eV.", "The mean distance to the atoms that were nearest to each site goes from 2.63 to 2.71 Å with Ni on La's site (9 O, which end at 2.08 to 3.82 Å) and from 1.95 to 2.36 Å with La on Ni's site (6 O, which end at 2.19 to 2.53 Å). The distances that shorten by 0.4 Å or more, to under 3.6 Å, are 1 La–Ni from 3.85 to 3.40 Å, 1 Ni–Ni from 3.28 to 2.61 Å, 2 La–O from 4.09 to 2.99 Å, 3 Ni–O from 2.72 to 2.09 Å, 1 La–O from 4.09 to 3.09 Å, 2 Ni–O from 4.15 to 3.51 Å and 7 more, which may include new bonds. Besides, 1 Ni, 1 La and 3 O move by 0.6 to 0.8 Å.", "The exchanged atoms' moments: Ni −1.7 μB, against +1.2 on its own site. Each is counted in a sphere whose size follows the atom's shortest bond, so part of a change can come from that. It changes the crystal's net moment by −4.00 μB.", "With a U, electrons can settle in several states. Those beside the swap weren't fully searched, and no start moved an electron between atoms, so a lower state may have been missed.", "A learned potential (PET-OMat) gave DFT its first guesses, and found no other low minimum by pushing the atoms around this pair, leaving aside any in which it goes back. Also relaxed: La–Ni (3.35 Å), 0.83 eV higher. That comparison is only on the relaxation's coarser k-points.", "The remaining notes are on the crystal's structure and ground state.", "The Ni ions lie on a symmetry axis and, by a rough count from the net moment, may have their d level partly filled, and no run started from a Jahn–Teller distortion that alternates from ion to ion. So r²SCAN+U could have missed a gap that needs such a distortion, or an order of the orbitals or charges.", "The crystal comes out as a metal with its U, which suits insulators: a U favours moments, and an order of charges or orbitals that would open a gap can be missed."]}, "run_times": {"this_property": ["The learned potential PET-OMat, relaxations of a supercell with an antisite pair (60 atoms, 2 defect positions): 59 s on 16 vCPUs (AMD EPYC).", "r²SCAN+U relaxation in a fixed cell, 5 runs (60 atoms, 3×3×3 k-mesh, spin-polarised): from 1.9 min (4 steps) to 4.0 min (8 steps) on 16 vCPUs (AMD EPYC), summing to 15 min.", "r²SCAN+U single point, 3 runs (spin-polarised): from 94 s (10 atoms, 1,440 k-points) to 2.4 min (60 atoms, 3×3×3 k-mesh) on 16 vCPUs (AMD EPYC), summing to 5.8 min.", "r²SCAN+U single point (10 atoms, 162 k-points, spin-polarised): 20 s on 4 vCPUs (AMD EPYC).", "r²SCAN+U single point (60 atoms, 240 k-points, spin-polarised): 9.6 min on 32 vCPUs (AMD EPYC).", "Together these used 11 vCPU-hours.", "Its runs, timed or not, include those on the perfect crystal."]}}